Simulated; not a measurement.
{"compound": "Sn(C5H8NS2)(Me)2Cl", "formula": "C7H14ClNS2Sn", "g_per_mol": 330.5, "ligands_with_charges_guessed_from_their_bond_lengths": {"C5H8NS2": "S=C([S-])N1CCCC1, bound by 2 S", "Me": "[CH3-], bound by 1 C", "Cl": "[Cl-], bound by 1 Cl"}, "crystal": "The start is a measured structure (at 293 K, Othman et al., 1997, doi:10.1107/S0108270197004861; COD 2006519). As it's used here, it's in P-1 and is made of molecules, with 2 C7H14ClNS2Sn in a primitive cell.", "method": "Plane-wave PAW DFT in VASP 6.6.1, at 520 eV, without spin–orbit coupling. rev-vdW-DF2 relaxed the crystal, with its cell and in its starting symmetry unless a mode at Γ proved clearly unstable, and the free molecule. r²SCAN-D4, r²SCAN+rVV10 and, in all but the dearest crystals, PBE0-D4 are single points on those structures. The compound is taken to stay this crystal and to evaporate whole: melting, other crystal forms, the loss of a ligand and decomposition weren't calculated, so a value doesn't show that it can be sublimed. Each molecule is in a cube that keeps it over 9 Å from its images, with a dipole correction. The crystal's k-mesh is 3×2×2 for its energies, in a primitive cell of 6.3×9.9×10.1 Å. PBE0's exact exchange is cut off at 7 Å in both phases. No larger or smaller molecule was tried in the vapour. Every method shares rev-vdW-DF2's harmonic vibrations. The crystal has no thermal expansion or disorder, which overstates the entropy of sublimation and the pressure. The gas is ideal, with one conformer and any mirror image. Above its melting point the real pressure is the liquid's, which is lower. The vibrations come from finite differences, of 0.015 Å in the gas and 0.015 Å in the crystal, in a cell of 156 atoms at one k-point, with Phonopy and no dipole–dipole correction. Imaginary modes count as real, and none as under 8 cm⁻¹. By our own approximation, each group that can turn has a weak further spring, so that its entropy tends to a free rotor's and doesn't grow without limit.", "known_errors": ["In a check against measurements, rev-vdW-DF2 met our marks for enthalpies and temperatures, but missed our mark for changes between like compounds. They're mostly halides, carbonyls, cyclopentadienyls and β-diketonates, with no amide or alkoxide. Some vibrations, single points and gases' shapes were redone after its first scores.", "On 69 measured crystals the enthalpy's mean error was 13% in rev-vdW-DF2, 13% in r²SCAN-D4, 19% in r²SCAN+rVV10 and 11% in PBE0-D4, with biases of +8%, +3%, +17% and +3%. Part of that is the measurements', as two of one compound differ by 13% on average, in the 39 that have several. In rev-vdW-DF2 the change between 92 like pairs was off by 14 kJ/mol (81% of its mean size), with the right sign in 40 of the 53 changes of 10 kJ/mol or more.", "On 29, the kelvins at which a measured pressure is reached were off by 8%, 12%, 8% and 12%, in that order of methods, and the pressures by a mean 1.0, 1.6, 1.0 and 1.7 powers of ten. For the 16 metal-organics, hypothetical packings included, log10 of the calculated pressure over the measured one averaged +1.2, +1.9, +0.1 and +2.4, and 9 M(acac)3's entropies of sublimation were 12 to 20% too high, which r²SCAN+rVV10's high enthalpies offset.", "Hypothetical packings were off by 24% in 25 enthalpies and 15% in 6 temperatures, in rev-vdW-DF2. The worst temperature, ZrBr4's, was off by -44%.", "A second DFT program, our DFT code, repeated 44 early crystals' static energies on the same structures. It differed by a mean 1.5% in r²SCAN+rVV10, but was always lower in rev-vdW-DF2: by 4 to 7% for compounds with carbon, and by up to 18% for halides.", "In small crystals, 680 eV (six tested) or finer grids (five) moved the static energies by 0.6% at most. Another 3 Å on the least vacuum and the mesh's least repeat (eleven) moved them by up to 0.3%, or 2% in SbI3. A larger cell for the vibrations moved six crystals' entropies by up to 1.6%, and their lowest optical modes by up to 7%, but in 39 whose first cell had forces of over 0.04 eV/Å it moved the entropy by up to 6%, and in 17 of those a low mode by 10 to 58%. ", "For a random 30 early molecules of over 35 atoms, a longer search of the gas's shapes, from another seed, gained at most 0.6 kJ/mol (0.3% of the static energy). "], "spin": {"net_unpaired_electrons": "0", "about": "No other spin of the crystal's own molecule was calculated."}, "sublimation": [{"change": "Sn(C5H8NS2)(Me)2Cl, crystal → Sn(C5H8NS2)(Me)2Cl, gas", "static_energy_kJ_per_mol": {"rev-vdW-DF2": 127.9, "r²SCAN-D4": 115.9, "r²SCAN+rVV10": 128.9, "PBE0-D4": 118.0, "range": "13.0 kJ/mol, 11% of their mean size"}, "enthalpy_at_298_K_kJ_per_mol": {"rev-vdW-DF2": 122.8, "r²SCAN-D4": 110.8, "r²SCAN+rVV10": 123.9, "PBE0-D4": 113.0, "range": "13.1 kJ/mol, 11% of their mean size"}, "entropy_at_298_K_and_1_bar_J_per_mol_K": 235, "zero_point_change_kJ_per_mol": -3.8}], "vapour_pressure_over_the_crystal": {"°C": [25, 100, 150, 200], "log10_Pa": {"r²SCAN-D4": [1.7, 3.5, 5.0], "r²SCAN+rVV10": [-4.4, 1.9, 3.5], "PBE0-D4": [-2.5, 1.4, 3.3, 4.7]}, "K_at_which_it_is_133_Pa_(1_Torr)": {"rev-vdW-DF2": 425, "r²SCAN-D4": 383, "r²SCAN+rVV10": 429, "PBE0-D4": 390, "range": "46 K, 11% of their mean size"}}, "parts_of_the_first_static_energy_kJ_per_mol": {"parting_the_rigid_molecules_in_rev-vdW-DF2": 138.3, "their_relaxing_in_the_gas_in_rev-vdW-DF2": -10.4, "the_D4_term_of_r²SCAN-D4": 62.5, "the_D4_term_of_PBE0-D4": 112.4}, "in_rev-vdW-DF2": {"mean_bonds_Å": {"measured": {"Sn–Cl": 2.46, "Sn–S": 2.619, "Sn–C": 2.107}, "relaxed_crystal": {"Sn–Cl": 2.511, "Sn–S": 2.654, "Sn–C": 2.143}, "gas": {"Sn–Cl": 2.443, "Sn–S": 2.666, "Sn–C": 2.151}}, "crystal": {"density_g_per_cm3": 1.881, "short_contacts_between_molecules_Å": {"S···S": 3.36, "S···H": 2.82, "H···H": 2.21, "Sn···Cl": 3.84}, "lowest_optical_modes_at_Γ_cm-1": "38 39 42 47 55 64 69 69 73 75 84 86", "space_group": "P-1", "hall_symbol": "-P 1", "cell_Å_and_degrees": [6.309, 9.924, 10.121, 84.185, 72.683, 74.821], "fractional_sites": "Sn 0.9610 0.8792 0.2345; Cl 0.9220 0.8108 0.0123; S 0.9948 0.8313 0.5032; S 0.7966 0.6765 0.3519; N 0.7565 0.6447 0.6219; C 0.8420 0.7112 0.5056; C 0.7950 0.6635 0.7551; C 0.5964 0.5555 0.6375; C 0.6582 0.5720 0.8584; C 0.4739 0.5597 0.7925; C 0.6818 0.0609 0.2847; C 0.3225 0.8613 0.1621; H 0.7339 0.7751 0.7806; H 0.9797 0.6325 0.7456; H 0.4814 0.5985 0.5720; H 0.6930 0.4486 0.6037; H 0.7707 0.4686 0.8708; H 0.5853 0.6198 0.9604; H 0.3282 0.6520 0.8159; H 0.4056 0.4671 0.8289; H 0.7380 0.1377 0.3284; H 0.6390 0.1016 0.1885; H 0.5366 0.0297 0.3609; H 0.4127 0.7557 0.1867; H 0.3710 0.8841 0.0504; H 0.3593 0.9375 0.2183"}, "gas": {"Sn(C5H8NS2)(Me)2Cl": {"search": "The learned potential OrbMol-v2 relaxed 24 shaken starts, with any groups turned, and no other isomer tried. DFT relaxed the shape that it has in the crystal's start, and the potential's lowest. They ended within 0.3 kJ/mol.", "ligand_atoms_at_bonding_distance": "Sn has 2 C and 1 Cl and 2 S", "dipole_D": 7.16, "symmetry_within_0.3_Å": {"symmetry_number": 1, "is_chiral": true}, "lowest_modes_cm-1": "27 54 65 69 72 79 103 105 113 131 140 141", "structure_Å": "Sn -0.894 -0.782 0.986; Cl -1.708 -2.974 0.277; S 0.495 1.676 0.829; S 0.311 -0.520 -1.193; N 1.669 1.724 -1.556; C 0.899 1.046 -0.697; C 2.201 3.071 -1.284; C 2.081 1.226 -2.881; C 2.733 3.522 -2.645; C 3.179 2.207 -3.299; C 0.329 -1.385 2.649; C -2.767 0.266 1.113; H 3.000 3.002 -0.523; H 1.406 3.710 -0.874; H 2.421 0.183 -2.804; H 1.218 1.252 -3.571; H 1.921 3.981 -3.233; H 3.543 4.258 -2.552; H 4.147 1.884 -2.881; H 3.284 2.273 -4.390; H 0.321 -0.594 3.409; H -0.071 -2.325 3.048; H 1.352 -1.534 2.281; H -2.944 0.758 0.148; H -3.558 -0.466 1.316; H -2.708 1.021 1.907"}}}, "run_times": ["r²SCAN single point on a molecule, to choose its spin, in VASP (26 atoms): 81 s on 16 vCPUs (AMD EPYC).", "rev-vdW-DF2 relaxation of a crystal and its cell in VASP (52 atoms): 446 s on 16 vCPUs (AMD EPYC).", "rev-vdW-DF2 force constants of a crystal by finite differences in VASP, 2 runs (156 atoms): 5,884 to 6,263 s each on 16 vCPUs (AMD EPYC, Intel Xeon).", "phonons and free energies from the force constants, in Phonopy (52 atoms): 3 s on 4 vCPUs (AMD EPYC).", "single points on a crystal, up to r²SCAN+rVV10, in VASP (52 atoms): 288 s on 16 vCPUs (Intel Xeon).", "single points on a crystal, up to PBE0, in VASP (52 atoms): 2,452 s on 16 vCPUs (AMD EPYC).", "rev-vdW-DF2 single point on a molecule in its crystal's shape, in VASP (26 atoms): 117 s on 16 vCPUs (AMD EPYC).", "a search of a molecule's shapes, with the learned potential OrbMol-v2 (26 atoms): 41 s on 8 vCPUs (AMD EPYC).", "rev-vdW-DF2 relaxation of a molecule in VASP, 2 runs (26 atoms): 300 to 474 s each on 16 vCPUs (AMD EPYC).", "rev-vdW-DF2 force constants of a molecule by finite differences in VASP, 3 runs (26 atoms): 1,578 to 2,040 s each on 16 vCPUs (AMD EPYC, Intel Xeon).", "single points on a molecule, up to r²SCAN+rVV10, in VASP (26 atoms): 255 s on 16 vCPUs (AMD EPYC).", "single points on a molecule, up to PBE0, in VASP (26 atoms): 120 s on 16 vCPUs (AMD EPYC)."]}